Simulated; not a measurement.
{"formula": "NaAgMnBr6", "space_group": "P312", "property": "Bader charges", "method": {"name": "r²SCAN+U+rVV10 (U = 1.7 eV on Mn), with Bader's analysis of the density", "program": "our DFT code", "known_error": "In our tests on over 100 crystals, our DFT code's and VASP's mean charges of an element differed by 0.01 e in the median, and by about 0.3 e at most, in perchlorates, where our DFT code's match a calculation with all the electrons."}, "notes": ["A Bader charge is not an oxidation state: in a salt it's usually smaller, and in an alloy it also counts how the atoms share the space.", "Our own script averages the atoms' charges, and gives any maximum of the density on a bond between two like atoms of a non-metal or metalloid to those atoms.", "The remaining notes are on the crystal's structure and ground state.", "r²SCAN+U+rVV10 can choose the wrong magnetic order, or give one to a crystal that really has none."], "caution": "The crystal's structure or ground state is in some doubt; see the notes after the results.", "values": {"mean_charges_e": {"Na": 0.88, "Ag": 0.74, "Mn": 1.38, "Br": -0.5}, "mean_basin_volumes_Å3": {"Na": 9.8, "Ag": 16.5, "Mn": 11.5, "Br": 35.7}}, "structure": {"cell": {"a": 6.75, "c": 6.4}, "sites": [["Na", "1a", 0, 0, 0], ["Ag", "1d", "1/3", "2/3", 0.5], ["Mn", "1f", "2/3", "1/3", 0.5], ["Br", "6l", 0.3614, 0.0042, 0.7386]], "relaxed_in": "r²SCAN+U+rVV10 (U = 1.7 eV on Mn)", "starting_structure": "a calculated one from the Alexandria database"}, "ground_state": {"method": "r²SCAN+U+rVV10", "program": "our DFT code", "energy_above_hull_meV_per_atom": 80, "magnetic_order": "antiferromagnetic"}, "notes_on_the_results": {"notes": ["The remaining notes are on the crystal's structure and ground state.", "The crystal has moments on Ag, which has no U, and in our tests on such compounds so narrow a gap in r²SCAN+U+rVV10 was typically a seventh of HSE06's."]}, "run_times": {"this_property": ["Our DFT code, r²SCAN+U+rVV10 single point with Bader charges (18 atoms, 256 k-points, spin-polarised): 74 s on 16 vCPUs (Intel Xeon)."]}}